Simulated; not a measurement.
{"formula": "CdSnBrCl3", "space_group": "Cmcm", "property": "band gap", "method": {"name": "HSE06, without phonons or spin–orbit coupling, but for the values that name the coupling", "program": "dft", "known_error": "In our tests on 31 oxides and halides of Zn, Cd, Ga, In, Ge, Sn or Sb, HSE06's gap was nearly always narrower than the measured one, by 0.55 eV on average."}, "notes": ["HSE06's band edges were sought on its k-mesh, at points where the ground state's bands lie at or near their edges, and where its own levels pointed to a narrower gap. So a place that symmetry doesn't fix is usually taken from those bands, and is only rough.", "The change that spin–orbit coupling makes to the gap is from HSE06 made self-consistent with it.", "Coordinates of k are in the reciprocal axes of the conventional cell."], "caution": "The crystal's structure or ground state is in some doubt; see the notes after the results.", "structure": {"cell": {"a": 4.064, "b": 13.92, "c": 11.875}, "sites": [["Cd", "4c", 0, 0.3346, 0.25], ["Sn", "4a", 0, 0, 0], ["Br", "4c", 0, 0.711, 0.25], ["Cl", "4c", 0, 0.9795, 0.25], ["Cl", "8f", 0, 0.3627, 0.033]], "relaxed_in": "r²SCAN+rVV10", "starting_structure": "a calculated one from the Alexandria database"}, "values": {"band_gap_eV": 3.25, "gap_type": "indirect", "valence_top_at": "zone-boundary point k = (0, 1, 0)", "conduction_bottom_at": "near k = (0.4, 0, 0)", "least_direct_gap_eV": 3.3, "least_direct_gap_at": "zone-boundary point k = (0, 1, 0)", "band_gap_with_spin_orbit_eV": 3.2, "gap_type_with_spin_orbit": "indirect, but nearly direct", "least_direct_gap_with_spin_orbit_eV": 3.23}, "ground_state": {"method": "r²SCAN+rVV10", "program": "dft", "energy_above_hull_meV_per_atom": 90, "band_gap_eV": 2.66, "band_gap_with_spin_orbit_eV": 2.62, "magnetic_order": "none"}, "notes_on_the_results": {"notes": ["The remaining notes are on the crystal's structure and ground state.", "The crystal's relaxation moved far from the starting structure."]}, "run_times": {"this_property": ["HSE06 single point with band energies, 2 runs (12 atoms): 13 s (48 k-points, bands at 4 k-points) and 14 s (12 k-points, bands at 1 k-point) on 16 vCPUs.", "HSE06+SOC single point with band energies (12 atoms, 12 k-points, bands at 1 k-point): 36 s on 16 vCPUs (AMD EPYC).", "Together these used 17 vCPU-minutes."]}}